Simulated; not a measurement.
{"formula": "KNbS4", "space_group": "C2/c", "property": "effective masses", "method": {"name": "r²SCAN+rVV10 without spin–orbit coupling or phonons, as the bare bands' conductivity masses, averaged over each edge's carriers at 300 K", "program": "The DFT code and BoltzTraP2 26.3.1", "known_error": "In our tests against HSE06 with spin–orbit coupling, r²SCAN's mean masses were 8% off for the electrons of 12 semiconductors and 13% off for the holes of nine, which were mostly too light."}, "notes": ["A carrier's mass is the harmonic mean over directions.", "The distance to the next band is the least at one k-point, among the states within 0.1 eV of the edge.", "Coordinates of k are in the reciprocal axes of the conventional cell."], "caution": "The crystal's structure or ground state is in some doubt; see the notes after the results.", "values": {"electron_mass_mₑ": 0.7, "electron_masses_by_direction_mₑ": {"normal to the ab plane": 0.36, "along a": 1.1, "along b": 1.7}, "electron_density_of_states_mass_mₑ": 0.81, "effective_density_of_conduction_states_at_300_K_per_cm3": 1.8e+19, "conduction_bottom_at": "zone-boundary point k = (0, 1, 0)", "distance_to_the_next_conduction_band_eV": 0.97, "hole_mass_mₑ": 2.2, "hole_masses_by_direction_mₑ": {"at 11° from c": 1.9, "along b": 1.9, "at 11° from the normal to the bc plane": 3.0}, "hole_density_of_states_mass_mₑ": 4.1, "effective_density_of_valence_states_at_300_K_per_cm3": 2.1e+20, "valence_top_at": "near k = (0.4, 0, 0.25)", "distance_to_the_next_valence_band_eV": 0.11}, "structure": {"cell": {"a": 7.741, "b": 12.34, "c": 6.576, "beta": 93}, "sites": [["K", "4e", 0, 0.1337, 0.25], ["Nb", "4e", 0, 0.5604, 0.25], ["S", "8f", 0.1017, 0.2636, 0.6548], ["S", "8f", 0.2112, 0.5123, 0.5131]], "relaxed_in": "r²SCAN+rVV10", "starting_structure": "a calculated one from the Alexandria database"}, "ground_state": {"method": "r²SCAN+rVV10", "program": "dft", "energy_above_hull_meV_per_atom": 62, "magnetic_order": "none"}, "notes_on_the_results": {"notes": ["The remaining notes are on the crystal's structure and ground state.", "At its size, the gap in r²SCAN+rVV10 is typically 20 to 40% too narrow, by our tests, and can be under half the real one."]}, "run_times": {"this_property": ["r²SCAN+rVV10 single point with band energies, 6 runs (12 atoms, 36 k-points): from 7 s (bands at 63 k-points) to 19 s (bands at 320 k-points) on 16 vCPUs (AMD EPYC), summing to 70 s.", "r²SCAN+rVV10 single point with band energies (12 atoms, 36 k-points, bands at 1 k-point): 5 s on 4 vCPUs (AMD EPYC).", "BoltzTraP2, band interpolation and Boltzmann transport (12 atoms, 5 bands, 723 irreducible k-points): 24 s on 4 vCPUs (Intel Xeon).", "Together these used 21 vCPU-minutes."]}}